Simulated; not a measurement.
{"property": "cleavage", "host": "MoP", "host_structure": "WC-type", "plane": "(1 0 -1 1)", "series": ["The cleavage of WC-type MoP", "The cleavage of WC-type crystals on (1 0 -1 1)"], "definition": "The work of separation is the energy to part the crystal at a cut, per unit area, and so is the sum of the two new faces' energies. The rigid one moves the two sides apart with no atom relaxed, and the traction is its slope with the opening. The cut is the one with the lowest relaxed work that was found in the plane's own cell, and the lowest work also counts any wider cell that was searched. Griffith's toughness is the stress intensity at which a sharp mode-I crack on this plane releases the lowest work, by anisotropic elasticity in plane strain. It is given as a range over the directions of the crack's front. It leaves out lattice trapping and plastic flow, so a ductile metal's real toughness is far higher. The z axis is the plane's normal, so a slab's upper face is (1 0 -1 1).", "method": "r²SCAN in VASP 6.6.1 (a patched build), on 16 atoms that are 16.8 Å thick, in a cell of 3.24 × 4.54 Å at 69°, with about 12.5 Å of vacuum once they're apart. The learned potential PET-MAD ranked 3 cuts of the plane's own cell, and searched the lowest for other forms, in 62 relaxations from shakes and bursts of heat. It searched 2 doubled cells and the 2×2 one likewise, for reconstructions and stepped cuts, in 568 more. r²SCAN then relaxed the starts that are listed, and every value and structure here is DFT's. No atom was added or removed, and a reconstruction of a longer period would be missed. Proposed forms in which a layer peels off were left out, since in a metastable crystal they begin another phase. So were clean faces on which the search's heat or hard shakes had put an atom on another element's site, or sunk one metal below another, which takes diffusion. The slab's middle, with 4 of its atoms, was held as in the crystal. The rest was relaxed on 60 k-points, and the energy is on 144 k-points, with Methfessel–Paxton smearing of 0.2 eV and, where its faces differ, a dipole correction. A relaxation had that only if the slab has a gap and its two vacuum levels differ by over 1 eV. The closed cell has the same points in the plane, and its cut was opened by lengthening its third vector, with fewer points along that as it opens, which can move the curve's tail by up to 3% of the work. All values are from plane waves to 600 eV and the PAW datasets Mo_sv_GW and P_h. Stresses were corrected for the basis's Pulay stress. Moments, parallel on each face, were tried on any d elements among the atoms that lose bonds. A magnetic state is given if it's over 4 meV lower, so where moments are just setting in, a traction can be too high by a few per cent of the peak. PBEsol, RPBE and r²SCAN+rVV10 repeated the key energies, and the traction at r²SCAN's peak, as single points on its structures, strained to their own lattices, but for r²SCAN+rVV10, which is on r²SCAN's. The other functionals had the starting moments of r²SCAN's magnetic states, and tried no others. Bader's charges are from critic2. Neighbours are listed out to 2.99 Å, or to 1.22 times the nearest one's distance if that is more, and gaps are those on the k-mesh. There is no spin–orbit coupling, zero-point motion or temperature.", "known_errors": "The main method missed its check against published measurements, most of them taken from abstracts or at second hand: Griffith's toughness was off by 64% (1.3 MPa√m) at the median of 12 measured planes of metallic crystals, and too low in 9, as plastic flow adds to the real one, and the order was right in 60% of the pairs whose measurements differ by over 30%. The plane of lowest toughness was one that is seen to cleave most readily in 36 of 47 crystals. In a sample of planes, a finer k-mesh or a thicker slab moved the work by under 1%, but by 3% where a face reconstructs deeply. Single points in a second code, our DFT code, on the same structures gave most works within 2%, and all within about 4%. With dispersion a slab still attracts its images: twice the vacuum raised such functionals' works by up to 0.013 J/m², which is 3% of a layered crystal's. A harder search of the wider cells was then added wherever a wider form competes, except in metallic elements, but such a plane may have a still lower one. The traction is that of the cut of the lowest rigid work, and on the learned potential another cut's peak is over 10% lower in 4% of planes.", "doubts": ["Some of these results are doubtful; see the notes after them."], "rigid_work_of_separation_J_per_m2": {"r2SCAN": 4.69, "PBEsol": 5.01, "RPBE": 3.99, "r2SCAN+rVV10": 5.28}, "relaxed_work_of_separation_J_per_m2": {"r2SCAN": 4.14, "PBEsol": 4.58, "RPBE": 3.53, "r2SCAN+rVV10": 4.73}, "agreement_on_the_lowest_work": "The methods span 1.2 J/m², or 28% of their mean size.", "peak_traction_GPa": {"r2SCAN": 36.9, "PBEsol": 39.3, "RPBE": 33.5, "r2SCAN+rVV10": 38.3}, "agreement_on_the_traction": "The methods span 5.8 GPa, or 16% of their mean size.", "opening_at_the_peak_r2SCAN_ang": 0.5, "Griffith_toughness_r2SCAN_MPa_sqrt_m": [1.27, 1.29], "stiffness_along_the_normal_r2SCAN_GPa": 461, "cut": {"bonds_broken_in_the_cell": "3 Mo–P of 2.45 Å", "outermost_atoms": "1 Mo on the upper face and 1 P on the lower", "gap_between_its_atomic_planes_ang": 1.75, "bonds_broken_per_nm2": 21.9, "rigid_work_per_broken_bond_r2SCAN_eV": 1.34}, "perfect_crystal_r2SCAN": {"space_group": "P-6m2 (187)", "conventional_cell_to_which_the_indices_refer": {"a_ang": 3.235, "c_ang": 3.182, "gamma": 120.0}, "atoms": [{"element": "P", "neighbours_ang": "6 Mo at 2.453", "bader_charge_e": -0.78}, {"element": "Mo", "neighbours_ang": "6 P at 2.453", "bader_charge_e": 0.78}]}, "rigid_opening_r2SCAN": {"columns": ["opening_ang", "energy_J_per_m2", "traction_GPa"], "rows": ["0 | 0.0 | 0.0", "0.15 | 0.181 | 21.9", "0.3 | 0.603 | 32.9", "0.45 | 1.132 | 36.7", "0.5 | 1.316 | 36.9", "0.6 | 1.682 | 36.1", "0.8 | 2.363 | 31.7", "1.05 | 3.06 | 23.7", "1.4 | 3.712 | 14.2", "1.9 | 4.205 | 6.43", "2.6 | 4.491 | 2.39", "3.6 | 4.629 | 0.65", "apart | 4.685 | –"]}, "starts_on_the_coarser_mesh_r2SCAN": [{"start": "the rigid cut", "work_J_per_m2": 4.21}, {"start": "the potential's lowest", "work_J_per_m2": 4.27}, {"start": "a trial of moments", "work_J_per_m2": 4.17}, {"start": "a trial of moments", "work_J_per_m2": 4.14, "ended": "as the one given"}, {"start": "a shake of the best", "work_J_per_m2": 4.14}], "relaxed_slab_r2SCAN": {"work_function_eV": {"upper_face": 5.2, "lower_face": 4.92}, "moment_muB_per_cell": 2.03, "outermost_atoms_of_the_upper_face": [{"element": "P", "depth_ang": 0.0, "moved_outwards_ang": 0.6, "moved_sideways_ang": 1.71, "neighbours_ang": "2 Mo at 2.457, 1 Mo at 2.469, 1 Mo at 2.593", "bader_charge_e": -0.7, "moment_muB": -0.03}, {"element": "Mo", "depth_ang": 0.65, "moved_outwards_ang": -0.4, "moved_sideways_ang": 1.74, "neighbours_ang": "2 P at 2.457, 2 P at 2.531, 1 P at 2.593, 2 Mo at 2.946", "bader_charge_e": 0.82, "moment_muB": 0.73}, {"element": "P", "depth_ang": 2.45, "moved_outwards_ang": 0.26, "moved_sideways_ang": 0.09, "neighbours_ang": "1 Mo at 2.423, 2 Mo at 2.433, 2 Mo at 2.531, 2 Mo at 2.655", "bader_charge_e": -0.93, "moment_muB": -0.01}, {"element": "Mo", "depth_ang": 2.47, "moved_outwards_ang": -0.11, "moved_sideways_ang": 0.09, "neighbours_ang": "1 P at 2.377, 1 P at 2.423, 2 P at 2.433, 1 P at 2.469, 2 Mo at 2.946", "bader_charge_e": 0.71, "moment_muB": 0.07}], "outermost_atoms_of_the_lower_face": [{"element": "P", "depth_ang": 0.0, "moved_outwards_ang": 0.06, "moved_sideways_ang": 0.06, "neighbours_ang": "2 Mo at 2.449, 1 Mo at 2.499, 1 Mo at 2.537", "bader_charge_e": -0.7, "moment_muB": -0.02}, {"element": "Mo", "depth_ang": 0.53, "moved_outwards_ang": -0.12, "moved_sideways_ang": 0.11, "neighbours_ang": "2 P at 2.390, 2 P at 2.449, 1 P at 2.537", "bader_charge_e": 0.83, "moment_muB": 0.44}, {"element": "P", "depth_ang": 2.16, "moved_outwards_ang": 0.01, "moved_sideways_ang": 0.0, "neighbours_ang": "2 Mo at 2.390, 1 Mo at 2.446, 3 Mo at 2.460", "bader_charge_e": -0.8, "moment_muB": -0.02}, {"element": "Mo", "depth_ang": 2.5, "moved_outwards_ang": 0.01, "moved_sideways_ang": 0.0, "neighbours_ang": "1 P at 2.446, 4 P at 2.459, 1 P at 2.499", "bader_charge_e": 0.8, "moment_muB": 0.12}], "structure": {"cell_ang": [[3.235, 0.0, 0.0], [1.618, 4.239, 0.0], [0.0, 0.0, 27.6]], "atoms_ang": ["P -1.619 -0.526 6.189", "Mo -0.001 -2.285 6.723", "P -1.619 -2.964 8.346", "Mo -0.001 -4.782 8.688", "P -1.619 -5.356 10.453", "Mo -0.001 -7.163 10.812", "P -1.619 -7.740 12.558", "Mo -0.001 -9.551 12.909", "P -1.619 -10.128 14.661", "Mo -0.001 -11.939 15.011", "P -1.619 -12.558 16.728", "Mo -0.001 -14.356 17.120", "P -1.619 -14.993 19.126", "Mo -0.001 -16.810 19.105", "P -3.236 -16.744 21.573", "Mo -1.619 -18.474 20.919"]}}, "notes_on_the_results": {"doubts": ["From either of two starts, a single point for PBEsol's value kept under half the moments of the state that it repeats, so it may be another magnetic state's.", "r²SCAN gave the host's atoms at the faces moments of up to 0.73 μB, though the crystal isn't a magnet. It tends to overstate metals' magnetism."]}, "run_times": ["r²SCAN relaxation of the crystal, in VASP (2 atoms): 199 s on 16 vCPUs (Intel Xeon).", "a search of cuts and their faces on the learned potential PET-MAD (16 atoms): 179 s on 16 vCPUs (AMD EPYC).", "r²SCAN relaxation of a slab, in VASP, 4 runs (16 atoms): 973 to 2,307 s each on 16 vCPUs (AMD EPYC).", "r²SCAN relaxation of a slab, from a shake, in VASP (16 atoms): 2,607 s on 16 vCPUs (AMD EPYC).", "r²SCAN single point of the closed cell, in VASP (16 atoms): 880 s on 16 vCPUs (Intel Xeon).", "r²SCAN single point of a slab, in VASP, 2 runs (16 atoms): 1,777 to 2,016 s each on 16 vCPUs (AMD EPYC).", "r²SCAN single point of a partly opened cut, in VASP, 11 runs (16 atoms): 636 to 816 s each on 16 vCPUs (AMD EPYC, Intel Xeon).", "PBEsol relaxation of the crystal, in VASP (2 atoms): 52 s on 16 vCPUs (AMD EPYC).", "PBEsol single point of the closed cell, in VASP (16 atoms): 276 s on 16 vCPUs (Intel Xeon).", "PBEsol single point of a slab, in VASP, 3 runs (16 atoms): 350 to 838 s each on 16 vCPUs (AMD EPYC).", "PBEsol single point of a partly opened cut, in VASP (16 atoms): 287 s on 16 vCPUs (AMD EPYC).", "RPBE relaxation of the crystal, in VASP (2 atoms): 52 s on 16 vCPUs (AMD EPYC).", "RPBE single point of the closed cell, in VASP (16 atoms): 427 s on 16 vCPUs (AMD EPYC).", "RPBE single point of a slab, in VASP, 3 runs (16 atoms): 437 to 1,233 s each on 16 vCPUs (AMD EPYC).", "RPBE single point of a partly opened cut, in VASP (16 atoms): 437 s on 16 vCPUs (AMD EPYC).", "r²SCAN+rVV10 single point of the closed cell, in VASP (16 atoms): 417 s on 16 vCPUs (AMD EPYC).", "r²SCAN+rVV10 single point of a slab, in VASP, 2 runs (16 atoms): 1,621 to 1,780 s each on 16 vCPUs (AMD EPYC, Intel Xeon).", "r²SCAN+rVV10 single point of a partly opened cut, in VASP (16 atoms): 734 s on 16 vCPUs (Intel Xeon).", "a search of faces in a wider cell on the learned potential PET-MAD, 3 runs (32 to 64 atoms): 306 to 1,354 s each on 16 vCPUs (AMD EPYC, Intel Xeon).", "r²SCAN phonons and stiffness of the unstrained crystal, in VASP (32 atoms): 6,111 s on 32 vCPUs (AMD EPYC)."]}